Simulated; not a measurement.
{"material": "P-6m2 MoP(10-11) on I4/mmm VNi₃(112)", "family": "joints between two conductors", "design": {"substrate": "VNi3", "film": "MoP", "fit": 1}, "method": "One abrupt interface between two stoichiometric slabs in vacuum, at 0 K, with the film strained to the substrate. Indices are on the axes of each space group's standard setting. Each crystal was relaxed beforehand in r²SCAN+rVV10 in VASP. The learned potential PET-MAD ranked its faces and endings, and with D3 chose the arrangement, and but for magnetic metals and some other magnets set the film's thinning and inner displacements and each slab's far face, which DFT holds as they are. r²SCAN+rVV10 in our DFT code (PAW, 480 eV, dipole correction) relaxed up to 6 Å on each side of the interface, and the same atoms of each slab alone, for up to three pairs of endings. The values are those of the pair with the highest work of separation less the cost of its two cuts, which is the potential's less what the bare slabs gain in DFT.", "check_against_measurements": {"summary": "The works were compared with published values for 30 pairs. The 6 pairs of solid elements, whose values rest on estimated surface energies, were 0.27 J/m² off (root mean square), but the 24 of a metal on a carbide, nitride or boride, mostly measured as liquid drops and then raised by 28% (the median by which the solid metals' calculated surface energies exceed their liquids' measured surface tensions), were 1.3 J/m² too high on average, and their differences hardly beat predicting none (1.15 against 1.26 J/m²). The work functions of 41 faces, nearly all of elements, were 0.31 eV off, and 0.11 eV too low on average. Works between other compounds, and the distance, are unchecked. About a fifth of the library was added after this comparison: most of its magnets, ordered alloys and semimetals, every crystal of over 24 atoms, and those with Pr, Nd or a noble gas.", "properties": {"work of separation": {"bar": "missed, with an error in a change of 1.18 J/m², against a bar of 0.45 and 1.44 for predicting no change", "least_change_taken_as_resolved": "1.45 J/m²"}, "contact potential": {"bar": "missed, with an error in a change of 0.41 eV, against a bar of 0.30 and 0.82 for predicting no change", "least_change_taken_as_resolved": "0.45 eV"}}}, "warnings": ["Nothing tests how far the two crystals would react in time, or whether this interface could be grown. Other faces, endings or oxygen contents can give very different values."], "substrate": {"formula": "VNi3", "space_group": "I4/mmm", "lattice_lengths_A": [3.484, 3.484, 7.109], "face": "(112)", "cells_in_the_ending": 1, "outer_planes_before_relaxing": "VNi₃, VNi₃ at 2.0 Å", "on_the_relaxed_bare_face": "each element's outermost atom lies at a depth of 0.0 Å for Ni and 0.1 Å for V", "bare_work_function_eV": 5.16}, "film": {"formula": "MoP", "space_group": "P-6m2", "lattice_lengths_A": [3.229, 3.229, 3.18], "face": "(10-11)", "cells_in_the_ending": 1, "outer_planes_before_relaxing": "Mo, P at 0.4 Å, Mo at 2.1 Å, P at 2.5 Å", "on_the_relaxed_bare_face": "each element's outermost atom lies at a depth of 0.0 Å for Mo and 0.0 Å for P", "note": "The lattice lengths are the unstrained crystal's, and the bare levels the strained film's.", "bare_work_function_eV": 4.34}, "fit": "3 cells of MoP(10-11) on 2 of VNi₃(112), with [01-1-1] along [1-31], in 42.6 Å² and 84 atoms; the film is strained by +2.1% and +1.7% in the plane and −0.8% along its normal", "values": {"work_of_separation_J_per_m2": 4.64, "shortest_distance_across_A": 2.28, "contact_potential_eV": -0.82}, "standard_errors": {}, "definitions": {"work_of_separation_J_per_m2": "The energy to part the interface into two relaxed slabs, with the film still strained.", "shortest_distance_across_A": "The shortest distance between an atom of the substrate and one of the film.", "contact_potential_eV": "The film's work function less the substrate's, on the bare faces that join."}, "search": ["the learned potential PET-MAD, with D3's dispersion, relaxed 32 placings, and has a work of separation of 4.72 J/m² for this one", "VNi₃ ends, before relaxing and in one cell of its face, in VNi₃, VNi₃ at 2.0 Å", "MoP ends, before relaxing and in one cell of its face, in Mo, P at 0.4 Å, Mo at 2.1 Å, P at 2.5 Å"], "other_endings": [], "bonding": "shortest distance across 2.28 Å (P–Ni, the film's atom first); contacts within 1.17 times their covalent radii and 0.7 Å of both atoms' shortest: P–Ni 11.7 per nm² at 2.28–2.64 Å, Mo–Ni 21.1 per nm² at 2.40–3.17 Å, Mo–V 4.7 per nm² at 2.47 Å, P–V 4.7 per nm² at 2.57–2.58 Å", "structure": {"cell_A": [[4.325, 4.927, 0.0], [-4.325, 4.927, 0.0], [0.0, 0.0, 35.84]], "symbols": "V Ni Ni Ni V Ni Ni Ni V Ni Ni Ni V Ni Ni Ni V Ni Ni Ni V Ni Ni Ni V Ni Ni Ni V Ni Ni Ni V Ni Ni Ni V Ni Ni Ni V Ni Ni Ni V Ni Ni Ni P Mo P Mo P Mo P Mo P Mo P Mo P Mo P Mo P Mo P Mo P Mo P Mo P Mo P Mo P Mo P Mo P Mo P Mo", "substrate_atoms": 48, "positions_from_the_learned_potential_A": [[1.66, 2.46, 6.6], [-2.69, 4.93, 6.52], [-0.53, 6.14, 6.54], [-0.53, 8.64, 6.54], [-1.28, 4.93, 8.49], [-1.27, 7.39, 8.52], [0.9, 3.69, 8.55], [0.9, 1.24, 8.55], [0.14, 2.46, 10.57], [-4.2, 4.93, 10.55], [-2.03, 6.16, 10.55], [2.3, 3.69, 10.55], [-2.81, 4.94, 12.54], [1.52, 2.46, 12.57], [-0.65, 8.62, 12.56], [-0.65, 6.16, 12.56], [-1.41, 7.39, 14.62], [-1.43, 4.93, 14.59], [0.76, 1.24, 14.6], [0.76, 3.68, 14.6], [0.0, 9.8, 16.5], [-0.03, 2.46, 16.71], [2.2, 3.68, 16.67], [-2.12, 6.16, 16.69], [1.66, 7.39, 6.6], [1.64, 4.93, 6.52], [-0.53, 1.22, 6.54], [-0.53, 3.71, 6.54], [3.04, 4.93, 8.49], [-1.27, 2.46, 8.52], [0.9, 8.61, 8.55], [0.9, 6.16, 8.55], [0.14, 7.39, 10.57], [0.13, 4.93, 10.55], [2.3, 6.16, 10.55], [-2.03, 3.69, 10.55], [1.52, 4.92, 12.53], [1.53, 7.39, 12.54], [-0.64, 3.69, 12.58], [-0.64, 1.23, 12.58], [-1.39, 2.46, 14.64], [2.89, 4.92, 14.59], [0.78, 6.15, 14.5], [0.78, 8.63, 14.51], [0.01, 4.98, 16.49], [0.06, 7.39, 16.45], [-2.21, 3.71, 16.62], [2.12, 6.14, 16.62], [0.39, 0.84, 29.32], [-1.42, 5.77, 28.83], [-2.07, 7.41, 27.21], [0.38, 0.84, 26.85], [-0.23, 2.48, 25.14], [-2.07, 7.41, 24.78], [-2.68, 5.77, 23.04], [-0.2, 2.48, 22.72], [-0.83, 7.41, 21.02], [-2.65, 5.76, 20.62], [1.06, 2.49, 18.73], [-0.79, 4.15, 18.69], [0.39, 7.41, 29.32], [-1.42, 2.48, 28.83], [-2.07, 4.13, 27.21], [0.38, 7.41, 26.85], [-0.23, 9.05, 25.14], [-2.07, 4.13, 24.78], [1.64, 7.41, 23.05], [-0.2, 9.05, 22.72], [-0.82, 4.12, 21.03], [1.64, 7.41, 20.63], [-3.27, 4.11, 18.71], [3.54, 5.75, 18.69], [0.39, 4.13, 29.32], [2.9, 4.13, 28.83], [2.26, 5.77, 27.21], [0.38, 4.13, 26.85], [-0.23, 5.77, 25.14], [2.25, 5.77, 24.78], [1.64, 4.13, 23.04], [-0.2, 5.77, 22.72], [3.5, 5.77, 21.03], [1.67, 4.13, 20.62], [1.05, 5.78, 18.7], [-0.84, 7.42, 18.68]], "relaxed_positions_A": [[1.66, 2.46, 6.6], [-2.69, 4.93, 6.52], [-0.53, 6.14, 6.54], [-0.53, 8.64, 6.54], [-1.28, 4.93, 8.49], [-1.27, 7.39, 8.52], [0.9, 3.69, 8.55], [0.9, 1.24, 8.55], [0.14, 2.46, 10.57], [-4.2, 4.93, 10.55], [-2.03, 6.16, 10.55], [2.3, 3.69, 10.55], [-2.8, 4.94, 12.55], [1.53, 2.46, 12.57], [-0.64, 8.62, 12.57], [-0.64, 6.16, 12.57], [-1.39, 7.39, 14.62], [-1.42, 4.94, 14.61], [0.77, 1.25, 14.62], [0.77, 3.68, 14.61], [0.05, 9.8, 16.53], [-0.01, 2.47, 16.74], [2.22, 3.67, 16.69], [-2.1, 6.18, 16.7], [1.66, 7.39, 6.6], [1.64, 4.93, 6.52], [-0.53, 1.22, 6.54], [-0.53, 3.71, 6.54], [3.04, 4.93, 8.49], [-1.27, 2.46, 8.52], [0.9, 8.61, 8.55], [0.9, 6.16, 8.55], [0.14, 7.39, 10.57], [0.13, 4.93, 10.55], [2.3, 6.16, 10.55], [-2.03, 3.69, 10.55], [1.53, 4.92, 12.54], [1.54, 7.39, 12.54], [-0.63, 3.7, 12.59], [-0.63, 1.23, 12.59], [-1.38, 2.47, 14.65], [2.91, 4.91, 14.61], [0.81, 6.15, 14.52], [0.81, 8.63, 14.52], [0.05, 4.99, 16.53], [0.08, 7.39, 16.47], [-2.17, 3.72, 16.65], [2.15, 6.14, 16.65], [0.36, 0.84, 29.37], [-1.45, 5.76, 28.88], [-2.09, 7.4, 27.27], [0.36, 0.83, 26.91], [-0.25, 2.48, 25.19], [-2.1, 7.4, 24.83], [-2.68, 5.76, 23.09], [-0.21, 2.48, 22.77], [-0.83, 7.4, 21.07], [-2.65, 5.75, 20.66], [1.08, 2.48, 18.74], [-0.75, 4.18, 18.72], [0.36, 7.41, 29.37], [-1.45, 2.48, 28.88], [-2.09, 4.12, 27.27], [0.36, 7.4, 26.91], [-0.25, 9.05, 25.19], [-2.1, 4.12, 24.83], [1.64, 7.4, 23.1], [-0.2, 9.05, 22.77], [-0.83, 4.12, 21.08], [1.64, 7.4, 20.67], [-3.23, 4.1, 18.75], [3.58, 5.7, 18.72], [0.36, 4.12, 29.37], [2.88, 4.12, 28.88], [2.23, 5.76, 27.27], [0.36, 4.12, 26.91], [-0.25, 5.76, 25.19], [2.23, 5.76, 24.83], [1.64, 4.12, 23.09], [-0.2, 5.76, 22.77], [3.5, 5.76, 21.08], [1.67, 4.13, 20.66], [1.09, 5.78, 18.74], [-0.8, 7.4, 18.7]], "largest_force_eV_per_A": 0.011}, "run_times": ["structure search with the learned potential PET-MAD and D3 (84 atoms): 147 s on 16 vCPUs (AMD EPYC).", "r²SCAN+rVV10 relaxation of a slab in our DFT code, 3 runs (36 to 84 atoms): 68 to 359 s each on 16 vCPUs (AMD EPYC, Intel Xeon).", "r²SCAN+rVV10 single point of a slab in our DFT code, 3 runs (36 to 84 atoms): 44 to 217 s each on 16 vCPUs (AMD EPYC, Intel Xeon)."]}